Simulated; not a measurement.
{"formula": "Mg4TeSe2S", "space_group": "P-4m2", "property": "point defect", "of": {"defect": "F on Te's site"}, "method": {"name": "HSE06 supercell at one k-point, with the atoms held where r²SCAN+rVV10 left them after a search in PBEsol, and corrected for its size", "program": "VASP 6.6.1, with our DFT code for the band gap and the permittivities, and pydefect 0.10.1 for the correction"}, "notes": ["Charges from +1 to −1 were calculated, in a supercell of 48 atoms whose images lie 9.5 Å apart. There, at one mean-value k-point, away from Γ, VASP relaxed 13 defect structures with PBEsol, and then, with r²SCAN+rVV10, the best at each charge that the defect held. A relaxation stops, often at its first step in the second functional, once it is predicted to gain under 4 meV more in the first or 8 meV in the second, and that gain is counted. One that runs out of steps may have up to 50 meV left. The size correction (after Kumagai and Oba) uses a static permittivity of 6.8 to 6.9 by axis.", "Only the nearest neighbours are listed, so longer bonds may be left out.", "The remaining notes are on the crystal's structure and ground state.", "The gap in r²SCAN+rVV10 is typically 20 to 30% too narrow, by our tests."], "caution": "Some of these results are doubtful; see the notes after them.", "structure": {"cell": {"a": 4.259, "c": 11.794}, "sites": [["Mg", "2g", 0, 0.5, 0.1467], ["Mg", "2g", 0, 0.5, 0.6077], ["Te", "1a", 0, 0, 0], ["Se", "2f", 0.5, 0.5, 0.2702], ["S", "1d", 0, 0, 0.5]], "relaxed_in": "r²SCAN+rVV10", "starting_structure": "a calculated one, made by putting other elements into a structure from the Materials Project or the Crystallography Open Database and relaxing it with the learned potential PET-OMat"}, "values": {"host_band_gap_eV": 2.86, "stable_charges": [1, 0, -1], "transition_levels": [{"charges": "+1/0", "above_valence_band_eV": 1.9, "below_conduction_band_eV": 0.97}, {"charges": "0/-1", "above_valence_band_eV": 2.31, "below_conduction_band_eV": 0.55}]}, "ground_state": {"method": "r²SCAN+rVV10", "program": "our DFT code", "energy_above_hull_meV_per_atom": 48, "magnetic_order": "none"}, "notes_on_the_results": {"notes": ["VASP then ran HSE06 on three of the defect's structures and on the perfect cell, with the atoms held. Those are the states that were stable in r²SCAN or might become so, and the hybrid hasn't tested any other charge. The valence-band top is the perfect cell's highest level, moved by r²SCAN's step from its k-point to the true top, and the gap of 2.9 eV is HSE06's by our DFT code. These values leave out spin–orbit coupling, which narrows the ground state's gap by 0.05 eV.", "As the Fermi level rises through the gap, the defect's charge goes from +1 to 0, then −1. (+1/0) lies 1.90 eV above the valence-band top and 0.97 eV below the conduction-band bottom. (0/−1) lies 2.31 eV above the valence-band top and 0.55 eV below the conduction-band bottom.", "Counting from the valence-band top, the study from r²SCAN+rVV10's energies, in the same gap, has (+1/0) at 1.73 eV; (0/−1) at 2.36 eV.", "At a charge of +1, it has 2 Mg at 1.92 Å, where Te had 4 Mg at 2.74 Å (of which 2 Mg are now 4.04 to 4.08 Å away), and lies 1.1 Å off the site. At a charge of 0, with one unpaired electron and 45% of the atoms' spin on two Mg, it has 2 Mg at 1.91 Å, where Te had 4 Mg at 2.74 Å (of which 2 Mg are now 3.63 Å away), and lies 1.3 Å off the site. At a charge of −1, it has 2 Mg at 1.88 Å, where Te had 4 Mg at 2.74 Å (of which 2 Mg are now 3.59 Å away), and lies 1.6 Å off the site.", "HSE06 often makes so wide a gap too narrow, by a few tenths of an eV or, in the widest, by over 2 eV, so levels may lie further from one edge or both than is given, and one just inside the true gap may be missed."], "on_the_method": {"known_error": "Twenty donors' levels were 0.13 eV from measured ones on average, but the eight deeper than 0.1 eV were 0.3 off and the worst 1.2."}}, "run_times": {"this_property": ["Our DFT code, r²SCAN single point, 2 runs (8 atoms): 8 s (50 k-points) and 14 s (196 k-points) on 4 vCPUs (AMD EPYC).", "Our DFT code, r²SCAN single point with band energies, 2 runs (8 atoms, 50 k-points): 8 s (bands at 11 k-points) and 14 s (bands at 41 k-points) on 4 vCPUs (AMD EPYC).", "Our DFT code, HSE06 single point with band energies (8 atoms, 50 k-points, bands at 3 k-points): 52 s on 16 vCPUs (AMD EPYC).", "Our DFT code, r²SCAN single point with band energies (8 atoms, 147 k-points, bands at 4 k-points): 11 s on 4 vCPUs (AMD EPYC).", "Our DFT code, r²SCAN DFPT Γ-point phonons, permittivity and Born charges with their ground state (8 atoms, 100 k-points, further k-points of its own for the field's response): 35 s on 16 vCPUs (AMD EPYC).", "pydefect, finite-size charge corrections, 13 runs: 1 to 3 s each on 4 vCPUs, summing to 33 s.", "Its runs, timed or not, include those on the perfect crystal, and the semilocal search for the defect's structures."]}}